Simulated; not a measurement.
{"formula": "Ta2FePtSn2", "space_group": "I-42d", "property": "point defect", "of": {"defect": "B on Sn's site"}, "method": {"name": "HSE06 supercell at one k-point, with the atoms held where r²SCAN left them after a search in PBEsol, and corrected for its size", "program": "VASP 6.6.1, with our DFT code for the band gap and the permittivities, and pydefect 0.10.1 for the correction"}, "notes": ["Charges from +1 to −1 were calculated, in a supercell of 60 atoms whose images lie 11.4 Å apart. There, at one mean-value k-point, away from Γ, VASP relaxed eleven defect structures with PBEsol, and then, with r²SCAN, the best at each charge that the defect held. A relaxation stops, often at its first step in the second functional, once it is predicted to gain under 4 meV more in the first or 8 meV in the second, and that gain is counted. One that runs out of steps may have up to 50 meV left. The size correction (after Kumagai and Oba) uses a static permittivity of 31 to 32 by axis.", "HSE06 may make the gap of a non-magnetic compound of Fe far too wide, as it does pyrite's by over 1 eV, so levels may lie nearer one edge or both than is given.", "The remaining notes are on the crystal's structure and ground state.", "r²SCAN puts the magnetic metals Cr, Fe and Co too low in energy beside many of their compounds, so one that has been made can seem unstable, most of all where that element is among its competing phases.", "In an intermetallic compound, boride, carbide or silicide of a transition metal, the gap in r²SCAN can be too wide as well as too narrow."], "caution": "Some of these results are doubtful; see the notes after them.", "structure": {"cell": {"a": 6.107, "c": 12.094}, "sites": [["Ta", "8d", 0.2348, 0.25, 0.125], ["Fe", "4a", 0, 0, 0], ["Pt", "4b", 0, 0, 0.5], ["Sn", "8d", 0.7638, 0.25, 0.125]], "relaxed_in": "r²SCAN", "starting_structure": "a calculated one from the Open Quantum Materials Database"}, "values": {"host_band_gap_eV": 1.4, "stable_charges": null, "transition_levels": null}, "ground_state": {"method": "r²SCAN", "program": "our DFT code", "energy_above_hull_meV_per_atom": 9, "magnetic_order": "none"}, "notes_on_the_results": {"notes": ["VASP then ran HSE06 on two of the defect's structures and on the perfect cell, with the atoms held. Those are the states that were stable in r²SCAN or might become so, and the hybrid hasn't tested any other charge. The valence-band top is the perfect cell's highest level, moved by r²SCAN's step from its k-point to the true top, and the gap of 1.4 eV is HSE06's by our DFT code. These values leave out spin–orbit coupling, which narrows the ground state's gap by 0.05 eV.", "The defect seems to be neutral at every Fermi level, with no level found in the gap. No positive state was found to be stable in the gap. No negative state was found to be stable in the gap.", "Counting from the valence-band top, the study from r²SCAN's energies, in the same gap, has (0/−1) at 0.07 eV.", "At a charge of 0, with one unpaired electron, it has 2 Fe at 2.26 Å, 5 Ta at 2.43 to 3.23 Å and 1 Pt at 2.52 Å, where Sn had 2 Fe at 2.59 Å, 2 Pt at 2.69 Å and 5 Ta at 2.88 to 3.05 Å (of which 1 Pt is now 3.12 Å away), and lies 0.5 Å off the site.", "At a charge of 0 the host's own atoms have taken moments in the hybrid, which the runs without spin lack. That can make it far too stable, so these levels and energies can't be trusted. This method has missed carriers that trap themselves on low-spin Co in its oxides, so it may miss one on Fe and Pt here, and a level near a band edge may in truth be deeper.", "In our runs such a defect very seldom keeps an odd electron at every Fermi level, so another stable charge and its level may well have been missed. Only the nearest neighbours are listed, so longer bonds may be left out.", "The remaining notes are on the crystal's structure and ground state.", "The crystal lies 9 meV per atom above another structure of this formula, one from our own calculations in space group R3m."], "on_the_method": {"known_error": "Only two deep acceptors' levels were checked, which were 0.06 and 0.13 eV deeper than measured."}}, "run_times": {"this_property": ["Our DFT code, r²SCAN single point (12 atoms, 75 k-points): 12 s on 4 vCPUs (AMD EPYC).", "Our DFT code, HSE06 single point with band energies (12 atoms, 75 k-points, bands at 3 k-points): 88 s on 16 vCPUs (AMD EPYC).", "Our DFT code, r²SCAN single point with band energies (12 atoms, 75 k-points, bands at 4 k-points): 9 s on 4 vCPUs (AMD EPYC).", "Our DFT code, r²SCAN DFPT Γ-point phonons, permittivity and Born charges with their ground state (12 atoms, 5×5×5 k-mesh, further k-points of its own for the field's response): 99 s on 16 vCPUs (AMD EPYC).", "pydefect, finite-size charge corrections, 12 runs: 2 s each on 4 vCPUs, summing to 24 s.", "Its runs, timed or not, include those on the perfect crystal, and the semilocal search for the defect's structures."]}}